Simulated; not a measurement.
{"formula": "Ag2Mn(BO3)2", "space_group": "R-3", "property": "refractive index and optical absorption", "method": {"name": "r²SCAN+U by independent particles, moved to HSE06's gap, without excitons, local fields, phonons or spin–orbit coupling", "program": "dft", "known_error": "We have no test on magnets, and in our tests on 54 other crystals with direct gaps over 1.2 eV, it missed the refractive index measured below the gap by 3% on average."}, "notes": ["In a magnet one shift for all transitions is crude, and those within an ion's own shell, which colour many such crystals, are missing.", "The onsets share the error of HSE06's gap. In our tests on 44 magnetic insulators of 3d metals, HSE06 missed the measured gap, mostly an edge of absorption, by 0.7 eV on average, and was usually too wide.", "The remaining notes are on the crystal's structure and ground state.", "In our tests on oxides, the gap in r²SCAN with a U missed measured ones by 0.5 eV on average, and was about as often too wide as too narrow.", "r²SCAN+U can choose the wrong magnetic order, or give one to a crystal that really has none."], "structure": {"cell": {"a": 4.819, "c": 17.269}, "sites": [["Ag", "6c", 0, 0, 0.1908], ["Mn", "3a", 0, 0, 0], ["B", "6c", 0, 0, 0.3938], ["O", "18f", 0.0221, 0.4165, 0.2689]], "relaxed_in": "r²SCAN+U (U = 1.7 eV on Mn)", "starting_structure": "a calculated one from the Open Quantum Materials Database"}, "values": {"refractive_index_at_long_wavelengths": 2.27, "electronic_permittivity": 5.15, "refractive_index_at_589_nm": 2.49, "refractive_index_at_589_nm_by_polarisation": {"across c": 2.55, "along c": 2.36}, "birefringence_at_long_wavelengths": 0.15, "birefringence_at_589_nm": 0.184, "abbe_number": null, "onset_of_direct_absorption_at_1_per_μm_eV": 2.7, "onset_above_band_gap_eV": 0.0, "onset_of_direct_absorption_at_10_per_μm_eV": 2.78, "direct_absorption_at_589_nm_per_μm": 0, "efficiency_of_an_ideal_solar_cell_0.5_μm_thick_by_direct_absorption_percent": 8.8}, "ground_state": {"method": "r²SCAN+U", "program": "dft", "energy_above_hull_meV_per_atom": 45, "magnetic_order": "antiferromagnetic"}, "notes_on_the_results": {"notes": ["Every transition is moved up by 1.10 eV, which makes the least direct gap 2.70 eV, as in HSE06. That is also its band gap.", "The transition across r²SCAN+U's least direct gap is weak: its Kane energy 2|p|²/m is 0.10 eV, as a mean over polarisations (0.05 across c and 0.19 along c). No transition at that point up to 3.0 eV higher has a mean Kane energy of 1 eV. But absorption is strong just above that gap, so the transition across the least direct gap doesn't describe the edge.", "Up to 10 eV, the mean ε₂, smoothed by 0.1 eV, has peaks of 6.5 at 3.1 eV, 3.6 at 4.1 eV, 3.8 at 5.2 eV and 3.7 at 8.8 eV.", "The mean index rises by 0.3244 from 656 to 486 nm, for an Abbe number of 4.6, which doesn't count, since the crystal absorbs at or near those wavelengths.", "Sunlight (AM1.5G) offers 4.0 mA/cm² above the band gap of 2.70 eV, of which a film 500 nm thick on a mirror, with no reflection at its front, absorbs 4.0. With only the radiative loss of a perfect absorber with that gap, a film's efficiency would be 8.8%.", "The remaining notes are on the crystal's structure and ground state.", "The crystal's relaxation began in space group P-1 with 11 atoms in the primitive cell, and ended within 0.03 Å of the higher symmetry of space group R-3."]}, "run_times": {"this_property": ["HSE06 single point with band energies (22 atoms, 50 k-points, bands at 11 k-points, spin-polarised): 81 s on 16 vCPUs (AMD EPYC).", "r²SCAN+U single point with independent-particle optics, 2 runs (22 atoms, 200 k-points, spin-polarised): 46 s (1 k-point for the optics, 40 empty bands) and 28 min (66 empty bands, k·p interpolation between the k-points) on 16 vCPUs (AMD EPYC).", "Together these used 8.0 vCPU-hours."]}}